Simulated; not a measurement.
{"material": "amorphous SiO₂/largely crystalline HfO₂ with an oxide layer of 75% V and 25% Zr", "family": "dipole layers between amorphous silica and largely crystalline hafnia", "design": {"dopant": "Zr", "codopant": "V", "share": 75}, "added_cations_1e14_per_cm2": {"V": 5.44, "Zr": 1.81}, "method": "Learned potentials made this structure. NEP89 quenched the two films, and PET-MAD relaxed them, and then, with every mass set to 25 u, melted the middle of the stack at 5000 K, held it at 3200 K for 4.5 ps, cooled it to 1400 K in 9 ps and then to 100 K, and relaxed it. r²SCAN at 500 eV (PAW, Γ point, dipole correction) then relaxed it for up to 12 steps, towards 0.12 eV/Å. Atoms tagged 0 stayed where the potentials put them, and those tagged 2 moved as one body. The undoped stacks' and crystalline oxides' values were calculated beforehand in the DFT code, with the same PAW files. A threshold shift is the vacuum step of a blank, which is the same stack with a layer of HfO₂, less this stack's.", "check_against_measurements": "This method missed its check: for six elements, differences between mean shifts were 0.32 V off, where 0.25 was allowed and predicting no change gives 0.44. That supports a large change's direction, and not its size. The other quantities are unchecked. No measured shift was compared for V. No measured shift was compared for Zr.", "limits": "There is no silicon channel, gate metal or fixed charge, and the layer was put at the interface by hand. The potentials have no explicit long-range electrostatics. PET-MAD's energies favour large dipoles more than r²SCAN's do, so it probably exaggerates differences between layers. The slab's free faces can set its gap. The melt's height is fixed by an assumed volume for each oxide, which the added thickness mostly repeats.", "note": "This is one small glass. Its step scatters from glass to glass by 0.6 to 1.2 V, depending on the layer, so only the mean of many is a prediction. A state's shares are as the DFT code divides it among the atoms, and another division would give other shares.", "zero_of_the_shifts": "The blank only adds HfO₂ to HfO₂, which should shift nothing, yet its vacuum step lies 0.26 ± 0.05 V from that of the stack with no layer, for an unknown cause. So the zero of these shifts is unsure by about that much, and those from the blank were mostly more negative than the measured ones. This layer's mean shift is negative from the blank and positive from the stack with no layer, so the calculation doesn't show which way it moves a threshold.", "threshold_shift_of_all_cells_V": {"mean": -0.141, "standard_error": 0.065, "cells": 125, "mean_from_the_stack_with_no_layer": 0.126}, "r2SCAN": {"vacuum_step_hafnia_less_silica_eV": -0.21, "slab_gap_eV": 1.209, "highest_filled_state_shares": {"O": 0.96, "Si": 0.0, "Hf": 0.04, "V": 0.0, "Zr": 0.0}, "lowest_empty_state_shares": {"O": 0.24, "Si": 0.0, "Hf": 0.02, "V": 0.73, "Zr": 0.0}, "threshold_shift_V": -1.408, "largest_force_left_eV_per_angstrom": 0.17, "dopants": {"V": {"effective_coordination_number": 3.77, "oxygen_bond_angstrom": 1.723, "share_of_its_oxygens_on_Si": 0.26, "share_of_its_oxygens_on_Hf": 0.48}, "Zr": {"effective_coordination_number": 4.87, "oxygen_bond_angstrom": 2.066, "share_of_its_oxygens_on_Si": 0.36, "share_of_its_oxygens_on_Hf": 0.36}}, "Si_O_Si_bridges": 41, "oxygens_on_one_Si": 14, "O_O_bonds": 0}, "structure_from_the_learned_potentials": {"cell_angstrom": [10.5, 10.5, 30.0], "elements": "O O O O O O Si Si O Si Si O Si Si O O O Si O O O O O Si O Si O O O O O O Si O O Si Si Si O Si O O O O Si O O O Si O O Si Si Si O Si O O O Si O Si O O O Si O O O Si O O O Hf O Hf O O Hf O O O O O Hf Hf O O O O O O Hf O Hf O O O O Hf O O O O O O Hf Hf Hf Hf O O Hf O O O Hf Hf O O O Hf O O O Hf Hf Hf O Hf O O O Hf Hf O O Hf O O O O O Hf O V O O O O O O O O V V V O O O Zr O V O O O O Zr O O V", "tags": "010010110101110000001111100001100101110110010101000011100010001111111111211221122212122212112112111122211112121122222122212122222121121112112111111111111111111111111111111", "positions_angstrom": [[6.141, 8.973, 7.436], [10.198, 2.917, 12.162], [9.391, 1.949, 9.196], [10.166, 5.298, 6.39], [1.018, 7.708, 9.968], [6.963, 2.756, 8.548], [8.321, 3.193, 9.315], [3.76, 0.737, 11.794], [1.742, 6.793, 5.618], [4.427, 8.716, 10.592], [8.683, 5.002, 6.996], [8.95, 0.659, 11.259], [8.12, 1.872, 14.916], [8.124, 4.791, 14.889], [5.403, 3.307, 6.59], [3.148, 7.397, 7.794], [1.824, 9.548, 8.119], [3.17, 6.574, 6.39], [3.683, 3.306, 8.568], [4.172, 9.455, 9.185], [5.899, 8.881, 11.258], [5.29, 0.436, 18.848], [9.893, 8.019, 11.919], [3.171, 3.262, 10.106], [4.217, 7.106, 10.363], [0.199, 6.823, 6.14], [8.494, 9.266, 6.712], [4.538, 7.1, 5.661], [6.724, 8.22, 5.14], [5.413, 3.489, 13.66], [1.068, 1.005, 15.575], [7.877, 6.436, 6.774], [0.592, 8.653, 8.706], [1.63, 3.668, 10.448], [10.077, 9.801, 9.189], [9.04, 0.426, 9.652], [0.568, 7.064, 11.379], [6.314, 8.73, 12.814], [7.638, 0.006, 8.95], [9.335, 8.72, 13.249], [5.461, 9.722, 13.874], [3.407, 5.007, 6.641], [8.854, 4.558, 8.569], [0.047, 5.523, 11.275], [5.357, 8.448, 6.079], [9.294, 7.639, 14.458], [4.016, 9.436, 6.421], [3.452, 9.635, 11.535], [8.147, 7.855, 5.93], [7.968, 3.675, 6.31], [6.979, 1.038, 6.602], [7.304, 10.127, 7.423], [10.425, 10.448, 15.273], [4.994, 5.684, 10.064], [5.332, 1.096, 12.044], [4.506, 4.257, 7.557], [0.11, 7.644, 7.542], [5.345, 5.358, 8.47], [7.83, 9.219, 12.993], [3.329, 9.028, 7.869], [9.567, 7.525, 5.162], [6.842, 2.643, 6.938], [7.986, 3.183, 10.916], [6.647, 1.727, 15.652], [3.263, 1.734, 10.609], [8.775, 2.149, 11.922], [4.069, 4.488, 10.751], [1.808, 7.001, 12.479], [6.317, 5.634, 10.965], [0.714, 4.098, 11.71], [7.865, 0.366, 18.322], [3.198, 1.112, 13.272], [10.409, 3.612, 24.858], [2.593, 1.475, 16.69], [6.562, 5.0, 15.303], [10.408, 10.303, 23.332], [5.158, 9.184, 23.045], [6.937, 5.281, 21.099], [5.073, 6.888, 20.866], [5.157, 6.462, 22.846], [5.158, 3.933, 23.036], [6.906, 3.613, 24.855], [3.302, 5.356, 21.197], [8.658, 9.188, 23.04], [5.091, 1.402, 20.779], [6.908, 5.051, 23.326], [10.41, 6.419, 24.798], [10.406, 1.169, 24.809], [2.519, 3.212, 17.605], [1.657, 9.183, 23.041], [7.932, 3.602, 17.704], [1.556, 6.106, 15.28], [1.657, 7.71, 24.429], [3.685, 10.478, 21.028], [3.456, 4.171, 19.015], [8.659, 3.938, 23.043], [3.091, 8.32, 14.678], [3.291, 8.185, 17.554], [10.434, 5.466, 21.142], [6.641, 1.751, 17.868], [5.166, 1.212, 22.848], [8.658, 6.465, 22.843], [3.405, 8.859, 24.86], [6.727, 0.028, 21.131], [5.326, 8.296, 18.96], [8.889, 8.528, 19.507], [4.757, 4.268, 15.728], [1.658, 2.464, 24.434], [8.702, 6.694, 20.82], [5.157, 7.712, 24.432], [10.474, 10.486, 20.939], [0.07, 9.111, 16.232], [10.41, 5.049, 23.326], [3.408, 6.416, 24.802], [1.662, 6.46, 22.843], [10.406, 8.86, 24.856], [3.408, 10.297, 23.331], [7.0, 9.495, 19.521], [6.907, 6.419, 24.8], [6.908, 8.861, 24.858], [8.659, 1.217, 22.848], [3.414, 9.494, 19.261], [1.66, 3.931, 23.04], [6.913, 7.803, 20.856], [3.409, 3.61, 24.857], [3.409, 5.049, 23.327], [8.657, 7.715, 24.428], [5.159, 2.465, 24.43], [3.41, 1.168, 24.801], [6.717, 4.558, 19.175], [1.654, 1.21, 22.851], [5.983, 7.246, 13.325], [5.249, 3.618, 17.705], [6.908, 10.303, 23.333], [5.037, 1.53, 13.983], [2.456, 0.364, 18.277], [3.888, 2.543, 15.455], [8.658, 2.465, 24.435], [4.945, 5.647, 19.3], [6.562, 2.634, 19.746], [6.912, 1.17, 24.809], [0.075, 4.044, 17.744], [3.812, 2.806, 20.304], [1.687, 6.569, 20.786], [8.984, 5.677, 15.946], [9.244, 4.841, 17.605], [4.081, 0.087, 15.931], [8.576, 5.557, 19.125], [3.914, 5.528, 14.086], [9.002, 0.694, 15.536], [5.496, 8.019, 16.122], [8.089, 8.281, 16.864], [1.609, 4.434, 13.064], [10.323, 9.918, 13.732], [5.125, 7.079, 17.518], [4.396, 9.089, 15.197], [2.277, 5.888, 13.768], [6.517, 6.217, 17.604], [3.889, 5.826, 16.857], [8.084, 5.109, 13.32], [6.134, 5.286, 12.908], [2.035, 5.732, 18.91], [10.45, 9.083, 20.124], [7.947, 1.833, 13.295], [1.392, 8.504, 19.289], [10.362, 6.781, 17.509], [10.468, 7.892, 21.352], [1.912, 6.828, 17.243], [8.76, 3.328, 15.189], [3.368, 7.888, 20.701], [9.421, 7.702, 16.24]]}, "structure_after_r2SCAN": {"cell_angstrom": [10.5, 10.5, 30.0], "elements": "O O O O O O Si Si O Si Si O Si Si O O O Si O O O O O Si O Si O O O O O O Si O O Si Si Si O Si O O O O Si O O O Si O O Si Si Si O Si O O O Si O Si O O O Si O O O Si O O O Hf O Hf O O Hf O O O O O Hf Hf O O O O O O Hf O Hf O O O O Hf O O O O O O Hf Hf Hf Hf O O Hf O O O Hf Hf O O O Hf O O O Hf Hf Hf O Hf O O O Hf Hf O O Hf O O O O O Hf O V O O O O O O O O V V V O O O Zr O V O O O O Zr O O V", "tags": "010010110101110000001111100001100101110110010101000011100010001111111111211221122212122212112112111122211112121122222122212122222121121112112111111111111111111111111111111", "positions_angstrom": [[6.141, 8.973, 7.436], [10.316, 2.898, 12.131], [9.391, 1.949, 9.196], [10.166, 5.298, 6.39], [1.093, 7.707, 9.934], [6.963, 2.756, 8.548], [8.326, 3.197, 9.314], [4.161, 0.844, 11.821], [1.742, 6.793, 5.618], [4.584, 8.775, 10.598], [8.683, 5.002, 6.996], [8.989, 0.672, 11.255], [8.555, 1.911, 14.97], [8.529, 4.844, 14.974], [5.403, 3.307, 6.59], [3.148, 7.397, 7.794], [1.824, 9.548, 8.119], [3.17, 6.574, 6.39], [3.683, 3.306, 8.568], [4.172, 9.455, 9.185], [6.087, 8.875, 11.237], [5.662, 0.948, 18.801], [9.965, 8.007, 11.839], [3.317, 3.292, 10.142], [4.351, 7.163, 10.388], [0.199, 6.823, 6.14], [8.494, 9.266, 6.712], [4.538, 7.1, 5.661], [6.724, 8.22, 5.14], [5.822, 3.699, 13.316], [1.529, 1.068, 15.327], [7.877, 6.436, 6.774], [0.592, 8.653, 8.706], [1.773, 3.613, 10.526], [10.077, 9.801, 9.189], [9.042, 0.424, 9.648], [0.667, 7.054, 11.346], [6.518, 8.746, 12.806], [7.638, 0.006, 8.95], [9.543, 8.789, 13.178], [5.614, 9.705, 13.827], [3.407, 5.007, 6.641], [8.854, 4.558, 8.569], [0.171, 5.506, 11.228], [5.357, 8.448, 6.079], [9.604, 7.718, 14.385], [4.016, 9.436, 6.421], [3.734, 9.763, 11.594], [8.147, 7.855, 5.93], [7.968, 3.675, 6.31], [6.979, 1.038, 6.602], [7.304, 10.127, 7.423], [10.9, 10.472, 15.106], [5.095, 5.735, 10.061], [5.771, 1.108, 11.915], [4.506, 4.257, 7.557], [0.11, 7.644, 7.542], [5.345, 5.358, 8.47], [8.025, 9.298, 13.01], [3.329, 9.028, 7.869], [9.567, 7.525, 5.162], [6.842, 2.643, 6.938], [8.062, 3.224, 10.945], [7.094, 1.816, 15.679], [3.566, 1.795, 10.654], [8.891, 2.163, 11.909], [4.177, 4.554, 10.739], [1.909, 7.032, 12.441], [6.521, 5.693, 10.799], [0.83, 4.101, 11.736], [8.258, 0.912, 18.326], [3.763, 1.37, 13.301], [10.744, 4.282, 24.798], [2.993, 1.928, 16.348], [6.929, 5.004, 15.247], [10.742, 10.973, 23.272], [5.492, 9.854, 22.985], [7.213, 5.9, 21.031], [5.389, 7.462, 20.783], [5.491, 7.132, 22.786], [5.493, 4.603, 22.976], [7.24, 4.283, 24.795], [3.697, 6.012, 21.171], [8.992, 9.858, 22.98], [5.391, 2.038, 20.718], [7.242, 5.721, 23.266], [10.744, 7.089, 24.738], [10.74, 1.839, 24.749], [3.114, 3.915, 16.938], [1.991, 9.853, 22.981], [8.357, 4.045, 17.748], [1.68, 6.286, 15.248], [1.991, 8.38, 24.37], [3.994, 11.112, 20.908], [3.784, 4.755, 18.661], [8.993, 4.608, 22.984], [3.273, 8.366, 14.94], [3.703, 8.763, 17.467], [10.785, 6.071, 21.086], [6.995, 2.235, 17.845], [5.5, 1.882, 22.788], [8.992, 7.135, 22.783], [3.739, 9.529, 24.8], [7.023, 0.662, 21.088], [5.738, 8.79, 18.891], [9.222, 9.095, 19.446], [4.993, 4.608, 15.708], [1.992, 3.134, 24.374], [9.08, 7.331, 20.761], [5.491, 8.382, 24.372], [10.752, 11.106, 20.902], [0.644, 9.115, 16.036], [10.744, 5.719, 23.266], [3.742, 7.086, 24.742], [1.996, 7.13, 22.784], [10.74, 9.53, 24.797], [3.742, 10.967, 23.272], [7.341, 10.066, 19.538], [7.241, 7.089, 24.741], [7.242, 9.531, 24.798], [8.993, 1.887, 22.789], [3.753, 10.143, 19.133], [1.994, 4.6, 22.98], [7.253, 8.408, 20.851], [3.743, 4.28, 24.797], [3.743, 5.719, 23.267], [8.991, 8.385, 24.368], [5.494, 3.135, 24.371], [3.744, 1.838, 24.741], [7.064, 5.076, 19.157], [1.988, 1.88, 22.791], [6.341, 7.214, 13.274], [5.65, 4.138, 17.652], [7.242, 10.973, 23.273], [5.681, 1.794, 13.816], [2.972, 1.146, 18.079], [4.631, 2.718, 15.388], [8.992, 3.135, 24.375], [5.269, 6.19, 19.196], [6.904, 3.162, 19.721], [7.246, 1.84, 24.749], [0.512, 4.342, 18.083], [4.149, 3.431, 20.002], [2.065, 7.088, 20.707], [9.366, 5.8, 15.995], [9.732, 5.204, 17.777], [4.327, 0.335, 15.862], [8.943, 6.048, 19.152], [3.979, 5.584, 14.084], [9.48, 0.712, 15.458], [5.914, 8.434, 16.095], [8.569, 8.563, 16.743], [1.652, 4.454, 13.124], [10.622, 9.95, 13.573], [5.564, 7.522, 17.527], [4.591, 9.299, 15.275], [2.364, 5.927, 13.764], [6.942, 6.642, 17.532], [4.285, 6.334, 16.807], [8.645, 5.156, 13.39], [6.772, 5.337, 12.727], [2.46, 6.387, 18.747], [10.793, 9.753, 20.008], [8.144, 1.898, 13.355], [1.706, 9.438, 19.057], [10.768, 7.02, 17.491], [10.918, 8.492, 21.168], [2.309, 7.454, 16.959], [9.184, 3.368, 15.244], [3.669, 8.487, 20.51], [9.8, 7.789, 16.148]]}, "run_times": ["melt and quench of 2 cells with the learned potential PET-MAD, 64 runs (171 atoms): 2,370 to 6,006 s each on 4 vCPUs (AMD EPYC, Intel Xeon).", "r²SCAN relaxation, 128 runs (171 atoms): 114 to 1,258 s each on 16 vCPUs (AMD EPYC, Intel Xeon).", "HSE06 single point, 3 runs (171 atoms): 1,173 to 1,382 s each on 16 vCPUs (Intel Xeon)."]}